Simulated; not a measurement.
{"film": "amorphous InGaZnO₄ of low density (4.75 g/cm³)", "defect": "an oxygen vacancy", "method": "Plane-wave PAW DFT in VASP 6.6.1, with the potentials In_d, Ga_d_GW, Zn, O and H, at 450 eV, in a periodic amorphous cell of about 72 metal atoms, made self-consistent at the one k-point (¼, ¼, ¼). Each run begins with a rough one in PBEsol, which in a charged cell gives a BRMIX warning, as it starts from neutral atoms. Every run is a single point at a structure that r²SCAN relaxed in our DFT code, in a cell that a learned potential had quenched. A defect's structure is a minimum from a search about one site. It needn't be the lowest there, nor its charge the stable one. The cell has one defect for about 100 O, and a uniform background cancels any charge. Its O are matched to the perfect film's by the least movement, which also names any vacant site, and a distance from the defect is from the nearest of that site and its H. r²SCAN and LAK are meta-GGAs, and HSE06 is a screened hybrid. A hyperfine coupling, as ESR or ENDOR sees it, is between the cell's one unpaired electron and a nucleus, with the atoms at rest, scalar relativity and no spin–orbit coupling. It has an isotropic (Fermi contact) part and a dipolar one, and its principal values include both. The core's polarisation is included for O, and left out for the metals. The nuclear g-factors are 5.586 for ¹H, −0.758 for ¹⁷O, 1.231 for ¹¹⁵In, 1.344 for ⁶⁹Ga and 0.350 for ⁶⁷Zn, from PySCF's table. An atom's spin is that within its own sphere, so the atoms' spins add up to less than one, and H's small sphere holds only about 37% of a neutral H atom's. The spread is the share of the atoms over which the spin lies, by the participation ratio of their spins' sizes. The pattern's standard deviation is that in field of all the ESR lines together, resolved splittings included, from the couplings of all the cell's In, Ga and H, taken as those isotopes, over all directions, at a g of 2 and in a much greater field. It isn't one line's width, and where one nucleus gives most of it, ESR may see separate lines. In, Ga and Zn count as bonded to O within 2.65, 2.35 and 2.5 Å, and to H within 2.45, 2.2 and 2.25, and H to O within 1.3.", "film's_making": "The film is modelled by 8 cubic, periodic and stoichiometric cells of 168 atoms, with no surface and no hydrogen of their own. A learned potential cooled each from a melt, at 10 K/ps from 1,900 to 700 K, in a swollen box that it then released, which left it less dense, with wider voids. r²SCAN relaxed the cells to zero pressure, though a cube keeps a shear stress of about 1 GPa, and aged them: it put a vacancy (neutral, and +2) or a proton at each O, or a hydride beside each metal atom, relaxed, undid that and relaxed again, and kept any form that was over 0.04 eV lower with no O–O or metal–metal bond. A wider search can still find lower ones. A sputtered or ALD film isn't made so, and its structure may differ.", "known_errors": "Such a form is almost never the stable one, and many sites have none. Of about 2,100, 99% lay over the mean of the two neighbouring charges in HSE06, and a neutral H atom by 1.7 to 3.2 eV. In eight small radicals in r²SCAN, each element's largest principal values were on average within 3% of those of PySCF with all electrons. In another, whose spin lies in a p orbital of O, r²SCAN's isotropic part there was 50% too large, and HSE06's 4%. At a Zn with spin in its d shell, the core's term that is left out can exceed the isotropic coupling. In six defects' cells in r²SCAN, four k-points moved the largest isotropic coupling by at most 3%, though in three the gap closed, so a larger cell, which wasn't tried, might not hold the electron so. LAK's and HSE06's values are at r²SCAN's structure, and would differ at their own. No second code has repeated a film.", "lab_check": "Against the largest principal values at ten nuclei, of interstitial Zn in ZnSe, H in CaF₂, muonium in MgO and the radicals ZnH, GaO and InO, HSE06's median miss was 5%, with eight within 30%, which passes our bars of 15% and three quarters. r²SCAN's was 5%, and LAK's 6%. But the only Ga and In among them, in GaO and InO, were 46 and 68% too small in HSE06, 30 and 44% in r²SCAN, and 10 and 12% in LAK. We found no measured coupling of a vacancy, or in a film.", "series": "Hyperfine couplings: oxygen vacancies in amorphous InGaZnO₄ of low density (4.75 g/cm³)", "cell": {"name": "cell 3, site 133", "atoms_with_no_defect": "In24 Ga24 Zn24 O96", "side_Å": 13.65, "film's_density_g/cm³": 4.75}, "charge": "+1", "metals_about_the_vacant_site_in_the_perfect_film": "Ga2Zn", "atoms_within_4_Å_of_the_defect_or_described_below,_by_their_numbers_in_this_cell,_xyz_in_Å": "the vacant site: 0.00 0.00 0.00; Ga 33: -1.02 -1.19 0.55; Ga 40: 0.32 1.24 1.35; Zn 62: 1.55 -1.45 -0.83; O 129: 0.38 -2.46 0.54; O 107: -1.28 2.04 1.23; O 153: -2.25 -1.44 -0.81; O 72: -1.95 -0.71 2.05; O 161: 0.72 0.19 2.82; O 158: 2.83 -0.12 -0.79; O 132: 1.79 2.23 0.87; O 154: 0.29 -1.91 -2.31; Ga 37: -1.54 -2.14 -2.38; In 12: -3.11 1.10 1.97; In 2: 3.63 1.20 0.59; In 18: 0.36 -4.61 0.13; In 10: 2.28 3.96 1.94", "electrons": "one more than O²⁻, OH⁻, H⁻ and H₂ need", "spin's_spread": {"r²SCAN": 0.057, "LAK": 0.058, "HSE06": 0.05}, "atom_with_the_most_spin_in_its_sphere": {"r²SCAN": "Ga 33", "LAK": "Ga 33", "HSE06": "Ga 33"}, "nuclei,_which_are_any_H_and_the_atoms_with_the_most_spin_or_contact_density": [{"nucleus": "⁶⁹Ga of atom 33", "neighbours": "O at 1.83, 1.85 and 1.89 Å; nearest metal Ga at 2.90 Å", "from_the_defect_Å": 1.66, "in_the_perfect_film": "O at 1.84, 1.85, 1.85 and 1.86 Å; nearest metal Zn at 3.01 Å", "moved_from_there_Å": 0.2, "spin_in_s,_p_and_d": {"r²SCAN": "0.053 0.065 0.015", "LAK": "0.053 0.064 0.015", "HSE06": "0.056 0.069 0.017"}, "isotropic_coupling_MHz": {"r²SCAN": 1028, "LAK": 1016, "HSE06": 1057}, "principal_values_MHz": {"r²SCAN": [979, 981, 1124], "LAK": [963, 965, 1121], "HSE06": [1005, 1007, 1160]}}, {"nucleus": "⁶⁹Ga of atom 40", "neighbours": "O at 1.79, 1.83 and 1.85 Å; nearest metal Ga at 2.90 Å", "from_the_defect_Å": 1.86, "in_the_perfect_film": "O at 1.81, 1.83, 1.85 and 1.88 Å; nearest metal Ga at 3.05 Å", "moved_from_there_Å": 0.03, "spin_in_s,_p_and_d": {"r²SCAN": "0.034 0.054 0.014", "LAK": "0.032 0.052 0.014", "HSE06": "0.035 0.058 0.015"}, "isotropic_coupling_MHz": {"r²SCAN": 647, "LAK": 618, "HSE06": 639}, "principal_values_MHz": {"r²SCAN": [606, 608, 727], "LAK": [573, 575, 704], "HSE06": [596, 598, 723]}}, {"nucleus": "¹⁷O of atom 72", "neighbours_(and_how_many_O_each_metal_has)": "Ga at 1.83 Å (3 O), In at 2.13 Å (5 O), In at 2.15 Å (6 O)", "from_the_defect_Å": 2.91, "in_the_perfect_film": "Ga at 1.84 Å (4 O), In at 2.12 Å (5 O), In at 2.13 Å (6 O)", "moved_from_there_Å": 0.07, "spin_in_s,_p_and_d": {"r²SCAN": "0.004 0.062 0.000", "LAK": "0.004 0.062 0.000", "HSE06": "0.005 0.061 0.000"}, "isotropic_coupling_MHz": {"r²SCAN": -36.5, "LAK": -37.9, "HSE06": -36.1}, "principal_values_MHz": {"r²SCAN": [-23.7, -23.9, -62.0], "LAK": [-26.0, -26.2, -61.6], "HSE06": [-23.3, -23.4, -61.5]}}, {"nucleus": "¹⁷O of atom 161", "neighbours_(and_how_many_O_each_metal_has)": "Ga at 1.85 Å (3 O), Ga at 1.88 Å (4 O), In at 2.27 Å (5 O)", "from_the_defect_Å": 2.92, "in_the_perfect_film": "Ga at 1.86 Å (4 O), Ga at 1.88 Å (4 O), In at 2.23 Å (5 O)", "moved_from_there_Å": 0.03, "spin_in_s,_p_and_d": {"r²SCAN": "0.005 0.051 0.000", "LAK": "0.005 0.053 0.000", "HSE06": "0.006 0.049 0.000"}, "isotropic_coupling_MHz": {"r²SCAN": -46.7, "LAK": -48.0, "HSE06": -46.2}, "principal_values_MHz": {"r²SCAN": [-36.1, -36.4, -67.6], "LAK": [-37.7, -38.0, -68.2], "HSE06": [-35.9, -36.1, -66.7]}}, {"nucleus": "¹¹⁵In of atom 18", "neighbours": "O at 2.06, 2.12, 2.13, 2.18 and 2.20 Å; nearest metal Ga at 3.01 Å", "from_the_defect_Å": 4.63, "in_the_perfect_film": "O at 2.07, 2.09, 2.11, 2.15 and 2.19 Å; nearest metal Ga at 2.99 Å", "moved_from_there_Å": 0.08, "spin_in_s,_p_and_d": {"r²SCAN": "0.005 0.004 0.001", "LAK": "0.004 0.004 0.001", "HSE06": "0.005 0.004 0.001"}, "isotropic_coupling_MHz": {"r²SCAN": 152, "LAK": 126, "HSE06": 133}, "principal_values_MHz": {"r²SCAN": [147, 148, 162], "LAK": [121, 121, 136], "HSE06": [128, 129, 144]}}, {"nucleus": "¹¹⁵In of atom 10", "neighbours": "O at 2.07, 2.09, 2.17, 2.18 and 2.28 Å; nearest metal Ga at 3.01 Å", "from_the_defect_Å": 4.96, "in_the_perfect_film": "O at 2.07, 2.07, 2.18, 2.19 and 2.27 Å; nearest metal Ga at 3.02 Å", "moved_from_there_Å": 0.01, "spin_in_s,_p_and_d": {"r²SCAN": "0.005 0.001 0.000", "LAK": "0.004 0.002 0.000", "HSE06": "0.004 0.001 0.000"}, "isotropic_coupling_MHz": {"r²SCAN": 145, "LAK": 118, "HSE06": 116}, "principal_values_MHz": {"r²SCAN": [143, 143, 148], "LAK": [116, 116, 122], "HSE06": [114, 114, 120]}}], "ESR_pattern's_standard_deviation_mT": {"whole": {"r²SCAN": 53.8, "LAK": 51.2, "HSE06": 53.1}, "without_the_nucleus_that_adds_most": {"r²SCAN": 34.7, "LAK": 31.0, "HSE06": 32.0}}, "run_times": ["r²SCAN single point with spin, and hyperfine couplings, in VASP (167 atoms): 3,166 s on 16 vCPUs (Intel Xeon).", "LAK single point with spin, and hyperfine couplings, in VASP (167 atoms): 1,752 s on 16 vCPUs (Intel Xeon).", "HSE06 single point with spin, and hyperfine couplings, in VASP (167 atoms): 3,563 s on 32 vCPUs (AMD EPYC)."]}